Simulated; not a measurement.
{"formula": "NiCrN2", "space_group": "I-42d", "property": "magnetic ground state among collinear orders", "method": {"name": "r²SCAN", "program": "dft", "known_error": "On metals of V to Ni other than oxides and halides in our tests, it told rightly whether a magnet has a net moment or is an antiferromagnet in 82 of 96, made strong magnets' net moments 14% too large on average, and gave moments to 13 of 22 that have no magnetic order. Its competing phases and elements may have used any of our builds. Put on one zero, their energies agreed within 0.13 meV per atom in nine of ten, but about one magnetic run in fifty ended in another state."}, "notes": ["The moments are spins alone, and a site's is that within a sphere whose radius is about 0.4 of its atom's shortest bond.", "The polarisation is averaged over about 0.1 eV, and is negative since it favours the spin of the negative moments.", "r²SCAN can give a metal moments that are too large, or that the real one lacks, and can choose the wrong order."], "caution": "Some of these results are doubtful; see the notes after them.", "values": {"magnetic_order": "ferrimagnetic", "kind_of_order_is_decided_in_this_method": true, "net_moment_μB_per_formula_unit": 0.0, "site_moments_μB": {"Ni": 1.22, "Cr": -1.42, "N": 0.23}, "spin_polarisation_at_fermi_level_percent": -100, "whole_band_gap_of_the_insulating_spin_eV": 0.54, "list_of_orders": [{"order": "the ground state's order (spins opposed in none of the Ni–Ni pairs at 3.07 Å, all of the Cr–Ni pairs at 3.08 Å and all at 4.34 Å)", "energy_meV_per_magnetic_atom": 0}, {"order": "spins opposed in half of the Ni–Ni pairs at 3.07 Å, 3/4 of the Cr–Ni pairs at 3.08 Å and none at 4.34 Å", "energy_meV_per_magnetic_atom": 148}, {"order": "spins opposed in 3/4 of the Ni–Ni pairs at 3.07 Å, 5/8 of the Cr–Ni pairs at 3.08 Å and half at 4.34 Å (0.9 μB on Ni)", "energy_meV_per_magnetic_atom": 167}, {"order": "spins opposed in all of the Ni–Ni pairs at 3.07 Å, half of the Cr–Ni pairs at 3.08 Å and none at 4.34 Å (0.3 μB on Ni and 0.7 μB on Cr)", "energy_meV_per_magnetic_atom": 228}]}, "structure": {"cell": {"a": 4.354, "c": 8.671}, "sites": [["Ni", "4a", 0, 0, 0], ["Cr", "4b", 0, 0, 0.5], ["N", "8d", 0.2715, 0.25, 0.125]], "relaxed_in": "r²SCAN", "starting_structure": "a calculated one from the Alexandria database"}, "ground_state": {"method": "r²SCAN", "program": "dft", "energy_above_hull_meV_per_atom": 106}, "notes_on_the_results": {"notes": ["By their coarse meshes of k-points, the list's energies can be several meV off.", "Spins are opposed in all of the Cr–Ni pairs at 3.08 Å and in all at 4.34 Å.", "This is the lowest state found from 19 collinear starts. The list's distances and energies, per Ni or Cr atom, are from rougher runs with fewer k-points, on the structure relaxed from parallel spins. Some spins of a parallel start turned over by themselves, so there is no relaxed parallel state to compare with. The list leaves out further states, from +180 up.", "It is a half-metal, with its gap in the spin of the positive moments."]}}